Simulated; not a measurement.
{"formula": "LiAgPuO4", "space_group": "Imma", "property": "effective masses", "method": {"name": "r²SCAN without spin–orbit coupling or phonons, as the bare bands' conductivity masses, averaged over each edge's carriers at 300 K", "program": "The DFT code and BoltzTraP2 26.3.1"}, "notes": ["A carrier's mass is the harmonic mean over directions.", "The distance to the next band is the least at one k-point, among the states within 0.1 eV of the edge.", "The masses are averaged over magnetic domains.", "The moments are held in their order, which a real crystal may have lost at 300 K. Another order, even of nearly the same energy, can halve or double a heavy mass.", "Values are capped at 50 mₑ. A heavier mass is only rough, and the interpolation's noise can make it far too light.", "In reality an actinide's 5f bands are much changed by spin–orbit coupling and by correlation, which are left out, so the figures for any edge that is made of them are only a rough guide.", "The remaining notes are on the crystal's structure and ground state.", "A partly filled 5f shell has several states in r²SCAN, and a calculation can end in one that is up to 0.1 eV per atom above the lowest, with another gap and another ranking of the magnetic orders.", "r²SCAN puts the filled 5f levels of plutonium too high and the empty ones too low, so the real gap may be much wider than r²SCAN's, as it was by 1.5 to 2 eV in our tests of three dioxides.", "r²SCAN can choose the wrong magnetic order, or give one to a crystal that really has none."], "caution": "Some of these results are doubtful; see the notes after them.", "structure": {"cell": {"a": 6.79, "b": 7.015, "c": 7.972}, "sites": [["Li", "4c", 0.25, 0.25, 0.25], ["Ag", "4e", 0, 0.25, 0.576], ["Pu", "4a", 0, 0, 0], ["O", "8h", 0, 0.0285, 0.2317], ["O", "8i", 0.1969, 0.25, 0.0011]], "relaxed_in": "r²SCAN", "starting_structure": "a calculated one from the Alexandria database"}, "values": {"electron_mass_mₑ": 9.2, "electron_masses_by_direction_mₑ": {"along b": 3.1, "along a": "over 50", "along c": "over 50"}, "electron_density_of_states_mass_mₑ": 18, "effective_density_of_conduction_states_at_300_K_per_cm3": 2e+21, "distance_to_the_next_conduction_band_of_its_spin_eV": 0.0, "hole_mass_mₑ": 3.8, "hole_masses_by_direction_mₑ": {"along b": 2.2, "along c": 5.5, "along a": 6.5}, "hole_density_of_states_mass_mₑ": 4.6, "effective_density_of_valence_states_at_300_K_per_cm3": 2.5e+20, "distance_to_the_next_valence_band_of_its_spin_eV": 0.08}, "ground_state": {"method": "r²SCAN", "program": "dft", "energy_above_hull_meV_per_atom": 34, "magnetic_order": "antiferromagnetic", "kind_of_order_is_decided_in_this_method": false}, "notes_on_the_results": {"notes": ["Electrons: 3.13 mₑ along b, 380 along a and 390 along c, with a harmonic mean of 9.24. Their density-of-states mass, with all bands and valleys, is 18.2 mₑ. At the edge's own wavevector, the next band of its spin lies 0.03 eV higher. Among the states within 0.1 eV of the edge, that vertical distance falls to zero.", "The gap of these bands, 0.69 eV, is well under HSE06's, 1.78, so their edges may be other states than the real ones, or have other shapes.", "The magnetic cell is twice as large as the crystal's primitive cell. That folds the bands, so the next band can be the same one, brought from another wavevector.", "The remaining notes are on the crystal's structure and ground state.", "The ground state's moments on plutonium are the spins alone, without the orbital moments that spin–orbit coupling brings. The real moments on plutonium, and their order, may be quite different, or they may vanish.", "The magnetic order is undecided, since the lowest states are too close to rank with confidence.", "The gap depends on the order: in r²SCAN and on the same k-points, another state, with a net moment of 2.0 μB per formula unit, has a gap that is 0.11 eV narrower."], "on_the_method": {"known_error": "We have no test on magnets or on bands as narrow as its electrons' and holes', whose masses depend strongly on the functional, and whose real carriers often hop as small polarons."}}, "run_times": {"this_property": ["r²SCAN single point with band energies, 6 runs (28 atoms, 108 k-points, spin-polarised): from 35 s (bands at 2 k-points) to 4.5 min (bands at 320 k-points) on 16 vCPUs, summing to 15 min.", "BoltzTraP2, band interpolation and Boltzmann transport (28 atoms, 14 bands, 532 irreducible k-points): 8 s on 4 vCPUs (AMD EPYC).", "Together these used 4.1 vCPU-hours."]}}